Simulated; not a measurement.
{"formula": "CaV2Ir2", "space_group": "I4/mmm", "property": "magnetic ordering temperature, exchange couplings and magnons", "method": {"name": "r²SCAN linear response, with a classical Monte Carlo", "program": "The DFT code and UppASD 6.0.2"}, "notes": ["The spins are turned slightly, with all the electrons free to relax, and the energy is mapped on E = −Σ J e·e over pairs of unit vectors, so a positive J favours parallel spins.", "The Curie–Weiss temperature is much rougher than an ordering temperature, and can have the wrong sign where couplings compete.", "A coupling's neighbours are the number of such pairs that an atom of its first site has, on average.", "The values leave out spin–orbit coupling."], "caution": "Some of these results are doubtful; see the notes after them.", "values": {"neel_temperature_K": 402, "mean_field_temperature_K": 670, "curie_weiss_temperature_K": -110, "model_keeps_the_order": true, "magnon_bandwidth_meV": 528, "fastest_magnon_speed_km_per_s": 76, "mean_spins_with_what_they_induce_μB": {"V": 0.94}, "chief_couplings": [{"pair": "V–V", "distance_Å": 3.0, "neighbours": 4, "spins": "opposed", "J_meV": -30.9}, {"pair": "V–V", "distance_Å": 4.24, "neighbours": 4, "spins": "parallel", "J_meV": 16.7}, {"pair": "V–V", "distance_Å": 5.06, "neighbours": 2, "spins": "opposed", "J_meV": 4.8}, {"pair": "V–V", "distance_Å": 6.0, "neighbours": 4, "spins": "parallel", "J_meV": -2.5}, {"pair": "V–V", "distance_Å": 6.6, "neighbours": 4, "spins": "opposed", "J_meV": -6.8}, {"pair": "V–V", "distance_Å": 6.6, "neighbours": 4, "spins": "opposed", "J_meV": 2.0}, {"pair": "V–V", "distance_Å": 6.7, "neighbours": 8, "spins": "opposed", "J_meV": 2.3}]}, "structure": {"cell": {"a": 4.239, "c": 10.127}, "sites": [["Ca", "2a", 0, 0, 0], ["V", "4d", 0, 0.5, 0.25], ["Ir", "4e", 0, 0, 0.3724]], "relaxed_in": "r²SCAN", "starting_structure": "a calculated one from the Alexandria database"}, "ground_state": {"method": "r²SCAN", "program": "dft", "energy_above_hull_meV_per_atom": 42, "magnetic_order": "antiferromagnetic"}, "notes_on_the_results": {"notes": ["The state that began with all its spins parallel has lost its moments, and lies 22 meV per spin above this order in r²SCAN, which is far less than parallel spins do in the model. So its spins don't follow the model, and none of these values can be relied on.", "In this calculation it is a metal.", "All of one atom's couplings add up to: V +173 meV. In such a sum each counts as positive where it favours this order. The model fades them out between 12 and 24 Å, and each sum is of the faded ones, though the chief couplings are given whole. In the model, parallel spins lie 101 meV per spin above this order, with the structure held.", "In the model this order is stable against every small turn, so no spiral, canting or other order lies lower.", "Moments this small change their size as they turn, which the model leaves out, so the temperatures may be wrong by a factor of two or more.", "The magnons are from linear spin-wave theory without anisotropy. The long waves' speed in the slowest direction couldn't be settled. The higher magnons would be broadened by the electrons' spin flips. The model holds these small moments at a fixed size, so its magnons may be far off.", "The response is on a k-mesh of 1,125 points, with a smearing of 0.1 eV.", "A metal's distant couplings converge slowly. In our test on 142 metals of up to 16 atoms, by the force theorem, a k-mesh 1.5 times as fine, with the couplings faded out by 36 Å, changed the mean-field temperature by a median 1%. It changed those stiffnesses and magnon speeds that we would give as values by a median 3%, and one in ten by over 14%, and it reversed the order's stability against small turns in 9 of the metals.", "The remaining notes are on the crystal's structure and ground state.", "Only some starts reach its moments, and DFT often gives such a metal moments that the real one lacks, so this one's may not be real."]}, "run_times": {"this_property": ["r²SCAN single point (5 atoms, 200 k-points, spin-polarised, light settings): 8 s on 4 vCPUs (Intel Xeon).", "r²SCAN single point with exchange couplings (5 atoms, 1,125 k-points, spin-polarised): 14 min on 4 vCPUs (Intel Xeon).", "UppASD, classical Heisenberg Monte Carlo temperature scan with the model's ground state and spin waves (2 spins and 1,284 couplings per cell, supercells of some thousands of spins): 4.4 min on 4 vCPUs (AMD EPYC).", "Together these used 76 vCPU-minutes."]}}